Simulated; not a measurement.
{"formula": "Cs2RhAgH6", "space_group": "P-3m1", "property": "band gap", "method": {"name": "HSE06, without phonons or spin–orbit coupling, but for the values that name the coupling", "program": "dft", "known_error": "In our tests on 13 compounds of Ru, Rh or Os without moments, to which it gave under 2.3 eV, HSE06's gap was always wider than the measured one, by 0.35 eV on average."}, "notes": ["If this gap lies between the filled and the empty d levels of Rh, excitations within that shell can absorb light far below it."], "structure": {"cell": {"a": 6.267, "c": 5.307}, "sites": [["Cs", "2d", "1/3", "2/3", 0.2577], ["Rh", "1a", 0, 0, 0], ["Ag", "1b", 0, 0, 0.5], ["H", "6i", 0.1272, 0.8728, 0.8217]], "relaxed_in": "r²SCAN", "starting_structure": "a calculated one from the Alexandria database"}, "values": {"band_gap_eV": 3.72, "gap_type": "direct", "valence_top_at": "L", "conduction_bottom_at": "L", "least_direct_gap_eV": 3.72, "band_gap_with_spin_orbit_eV": 3.69}, "ground_state": {"method": "r²SCAN", "program": "dft", "energy_above_hull_meV_per_atom": 0, "band_gap_eV": 3.03, "magnetic_order": "none"}, "notes_on_the_results": {"notes": ["The gap with spin–orbit coupling is HSE06's, less the 0.03 eV that the coupling takes from the gap in r²SCAN on this structure."]}, "run_times": {"this_property": ["HSE06 single point with band energies (10 atoms, 36 k-points, bands at 2 k-points): 8 s on 16 vCPUs (AMD EPYC).", "r²SCAN+SOC single point with band energies (10 atoms, 80 k-points, with a search for the band edges over many further k-points): 5 s on 16 vCPUs (AMD EPYC).", "Together these used 3.5 vCPU-minutes.", "Of these, the runs added for a study of the band edges with spin–orbit coupling (methods run: r²SCAN+SOC) used 80 vCPU-seconds.", "A calculation may also rest on runs that weren't added for it."]}}